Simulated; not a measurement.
{"material": "amorphous Sn₆₇Zn₃₃ oxide", "nominal_atomic_percent": {"O": 62.55, "Sn": 25.09, "Zn": 12.36}, "how_its_cells_were_made": "The learned potential PET-MAD-S 1.6 cooled 6 melts of about 100 atoms (starting temperature 3300 to 3600 K) at 72 to 230 K/ps, with its pressure corrected to DFT's, to 45% of their starting temperature, and then to 300 K in a few ps. VASP, in r²SCAN+rVV10 without spin, then relaxed each glass's atoms and volume at 0 K. Springs kept the hot anions from pairing. So fast a quench leaves more disorder than a real glass has, and the composition may really crystallise or unmix.", "cell": "Number 6 of 6. One cell's values scatter about the glass's.", "atoms_in_the_cell": {"O": 63, "Sn": 25, "Zn": 13}, "structure": {"method": "A learned potential's quench, last relaxed in r²SCAN+rVV10 by our DFT code.", "cubic_cell_side_angstrom": 10.775, "positions_angstrom": {"O": [[9.04, 2.29, 9.99], [4.04, 7.0, 2.16], [2.39, 1.62, 4.88], [7.58, 4.38, 4.42], [5.21, 2.0, 4.35], [1.03, 2.17, 7.16], [1.75, 4.96, 7.46], [9.27, 2.45, 7.33], [4.46, 10.56, 3.18], [1.3, 4.28, 4.81], [8.23, 5.06, 1.52], [2.67, 7.39, 7.13], [4.61, 8.29, 10.66], [9.55, 10.56, 5.37], [6.91, 1.33, 8.06], [5.34, 6.27, 5.85], [2.62, 5.92, 10.47], [7.96, 7.56, 5.52], [3.38, 3.45, 0.17], [6.61, 4.11, 7.16], [5.42, 5.62, 0.34], [6.51, 7.0, 3.06], [4.77, 8.64, 7.91], [10.24, 7.74, 8.2], [6.31, 9.3, 1.52], [1.32, 9.75, 7.03], [9.89, 5.61, 3.55], [10.35, 3.28, 1.59], [2.03, 4.75, 2.42], [7.8, 7.48, 0.17], [3.63, 2.7, 8.36], [9.82, 2.51, 4.3], [1.14, 0.43, 9.68], [1.91, 8.32, 9.69], [4.44, 0.14, 9.83], [9.73, 10.74, 8.24], [8.37, 4.82, 9.4], [6.5, 2.93, 10.21], [7.25, 10.22, 3.85], [9.1, 8.43, 2.43], [7.62, 2.38, 2.46], [6.83, 9.88, 6.79], [4.18, 5.58, 8.46], [7.52, 10.53, 10.19], [4.26, 0.23, 6.42], [0.46, 10.43, 3.35], [2.42, 9.38, 4.68], [2.57, 2.04, 2.37], [0.82, 3.39, 9.85], [4.58, 4.13, 2.88], [2.97, 6.29, 4.62], [4.07, 3.84, 5.64], [8.91, 0.36, 1.71], [0.35, 7.43, 5.18], [7.15, 7.22, 8.39], [0.88, 7.37, 2.14], [5.61, 1.23, 1.11], [2.56, 10.06, 1.51], [5.04, 8.72, 5.18], [10.28, 9.11, 0.04], [9.91, 5.1, 6.54], [7.44, 1.5, 5.38], [10.22, 6.18, 10.65]], "Sn": [[7.67, 3.14, 8.49], [10.71, 3.36, 6.0], [2.6, 4.19, 9.17], [10.74, 1.75, 8.86], [8.38, 9.36, 0.81], [1.09, 6.12, 3.71], [8.98, 3.88, 2.93], [2.92, 3.34, 3.92], [3.5, 5.56, 6.53], [6.23, 3.34, 5.44], [7.6, 1.47, 0.49], [6.41, 7.87, 6.72], [0.44, 9.42, 5.16], [3.7, 5.13, 1.31], [5.93, 7.37, 1.12], [4.76, 7.03, 4.02], [8.33, 0.46, 6.93], [4.53, 10.21, 0.95], [3.31, 9.23, 6.5], [8.83, 6.79, 9.28], [2.49, 0.24, 3.33], [0.43, 9.47, 8.96], [8.72, 0.83, 3.72], [5.62, 0.03, 4.86], [3.62, 7.41, 9.17]], "Zn": [[9.44, 6.64, 1.76], [5.89, 10.46, 8.66], [5.53, 2.48, 2.49], [9.9, 4.22, 10.72], [7.78, 8.35, 3.8], [3.02, 1.82, 6.77], [7.0, 4.64, 0.18], [1.4, 2.93, 1.13], [1.12, 7.06, 0.22], [8.66, 5.83, 5.28], [0.65, 9.32, 1.68], [4.57, 2.07, 9.99], [0.5, 6.52, 7.02]]}}, "density": {"method": "The volume that VASP's r²SCAN+rVV10 gave after the learned potential's quench.", "known_error": "It was 4% from the measured density (root mean square) in 45 oxide glasses and dense films.", "g_per_cm3": 6.41}, "thermal_conductivity": {"method": "Calculated by the harmonic theory of Allen and Feldman, in r²SCAN+rVV10 without spin, by our plane-wave PAW DFT code. That relaxed the cell's atoms again at its volume, to 0.003 eV/Å, and found its force constants by perturbation theory, at 500 eV and Γ. They were interpolated to 4×4×4 wavevectors, with the long-ranged forces of the Born charges. A mode's diffusivity sums its couplings to the others by the heat flux, and we gave that sum's delta function a Gaussian's standard deviation of 1.1 meV, which is four spacings of the lower half of the modes. The modes have Bose–Einstein statistics, and the structure is frozen at every temperature. Anharmonicity, the long free paths of sound waves, any electrons' heat and a film's interfaces are left out.", "known_error": "It usually reads low, and it failed its check on films. For about 55 bulk oxide glasses at room temperature, it gave a median 0.8 of the measured value, and 0.65 to 1.1 for eight in ten. About a quarter of those were measured as diffusivities, which we multiplied by our own heat capacities. For 19 oxide and nitride films the median was 0.8 too, but that range was 0.5 to 1.6, and it predicted the changes between one laboratory's films no better than assuming none. In–Zn and In–Ga–Zn oxides read 0.45 to 0.75, and no oxide of Hf or Zr could be checked. Other temperatures are nearly unchecked, and the cold values can be much lower still, as Si₃N₄'s was at 100 K.", "at_300_k_w_per_m_k": 0.792, "along_x_y_and_z_at_300_k_w_per_m_k": [0.71, 0.827, 0.84], "by_temperature_w_per_m_k": {"100 K": 0.435, "150 K": 0.576, "200 K": 0.674, "250 K": 0.743, "300 K": 0.792, "400 K": 0.852, "500 K": 0.885, "600 K": 0.904}}, "dielectric_response": {"method": "Perturbation theory in r²SCAN+rVV10 by our DFT code, on a shifted 2×2×2 mesh, with the ions' part from the harmonic modes at Γ. One soft mode can dominate that part in a cell.", "known_error": "These weren't themselves checked against measurements. In 356 oxide cells both constants were a median 2% above those of a method in VASP, whose static constant erred by about 25% against measured oxides. That one was 1.6 to 1.8 times too high for five of nine films with much La or Zr, and only 0.4 to 0.6 of the four highest measured constants, those of Nb₂O₅, SrTa₂O₆, LaLuO₃ and a bismuth borate.", "electronic_dielectric_constant": 4.28, "static_dielectric_constant": 13.7, "mean_born_charges_e": {"O": -2.06, "Sn": 4.04, "Zn": 2.22}}, "notes_on_the_results": {"remarks": ["2 of the 6 melts showed Bragg peaks at first, and ended amorphous only when cooled again, faster."]}, "run_times": ["r²SCAN+rVV10 relaxation, perturbation theory with a field and Allen–Feldman sums in our DFT code (101 atoms): 761 s on 16 vCPUs (AMD EPYC)."]}